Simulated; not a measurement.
{"formula": "RbSc5S8", "space_group": "C2/m", "property": "refractive index and optical absorption", "method": {"name": "r²SCAN by independent particles, moved to HSE06's gap, without excitons, local fields, phonons or spin–orbit coupling", "program": "dft", "known_error": "In our tests on 54 crystals with direct gaps over 1.2 eV, it missed the refractive index measured below the gap by 3% on average, while Abbe numbers were about a quarter too high, and absorption near the edge was often only half the measured."}, "notes": ["The onsets share the error of HSE06's gap. In our tests on 150 semiconductors to which it gave 1 to 4 eV, HSE06 missed the measured gap by 0.3 eV on average, and was up to about 1 eV too narrow in ionic ones.", "Coordinates of k are in the reciprocal axes of the conventional cell.", "The remaining notes are on the crystal's structure and ground state.", "The gap in r²SCAN is typically 20 to 30% too narrow, by our tests."], "structure": {"cell": {"a": 19.138, "b": 3.737, "c": 9.231, "beta": 104.64}, "sites": [["Rb", "2a", 0, 0, 0], ["Sc", "2d", 0, 0.5, 0.5], ["Sc", "4i", 0.1563, 0, 0.4604], ["Sc", "4i", 0.2043, 0, 0.8417], ["S", "4i", 0.078, 0, 0.6495], ["S", "4i", 0.2668, 0, 0.3487], ["S", "4i", 0.3309, 0, 0.0096], ["S", "4i", 0.4168, 0, 0.6824]], "relaxed_in": "r²SCAN", "starting_structure": "a calculated one from the Alexandria database"}, "values": {"refractive_index_at_long_wavelengths": 2.44, "electronic_permittivity": 5.97, "refractive_index_at_589_nm": 2.63, "refractive_index_at_589_nm_by_polarisation": {"at 18° from c": 2.55, "at 32° from a": 2.64, "along b": 2.71}, "birefringence_at_long_wavelengths": 0.116, "birefringence_at_589_nm": 0.158, "abbe_number": null, "onset_of_direct_absorption_at_1_per_μm_eV": 3.06, "onset_above_band_gap_eV": 0.53, "onset_of_direct_absorption_at_10_per_μm_eV": 3.37, "direct_absorption_at_589_nm_per_μm": 0, "efficiency_of_an_ideal_solar_cell_0.5_μm_thick_by_direct_absorption_percent": 4.6}, "ground_state": {"method": "r²SCAN", "program": "dft", "energy_above_hull_meV_per_atom": 3, "magnetic_order": "none"}, "notes_on_the_results": {"notes": ["Every transition is moved up by 0.64 eV, which makes the least direct gap 2.70 eV, as in HSE06. The band gap in HSE06 is 2.53 eV, and without phonons nothing is absorbed between the two.", "The transition across r²SCAN's least direct gap, at a point near k = (0.2, 0, 0.01), is weak: its Kane energy 2|p|²/m is 0.01 eV, as a mean over polarisations. The first transition at that point whose mean Kane energy is 1 eV or more lies 0.78 eV higher.", "Direct absorption that is under 1 per μm, but can still matter in a thick piece, begins at the least direct gap of 2.70 eV.", "Some polarisation reaches 1 per μm at 2.88 eV, and at 3.17 eV all of them do, a spread of 0.29 eV. The first polarisation lies along b and the last along a, 90° apart. In between, the strongest absorption falls back to 1.2 per μm, at 3.02 eV.", "Up to 10 eV, the mean ε₂, smoothed by 0.1 eV, has peaks of 8.2 at 3.9 eV and 7.5 at 5.9 eV.", "The mean index rises by 0.1805 from 656 to 486 nm, for an Abbe number of 9.0, which doesn't count, since the crystal absorbs at or near those wavelengths.", "Sunlight (AM1.5G) offers 5.8 mA/cm² above the band gap of 2.53 eV, of which a film 500 nm thick on a mirror, with no reflection at its front, absorbs 2.3 by direct transitions. With only the radiative loss of a perfect absorber with that gap, a film's efficiency would be 4.6%."]}, "run_times": {"this_property": ["HSE06 single point with band energies (14 atoms, 36 k-points, bands at 4 k-points): 24 s on 16 vCPUs (AMD EPYC).", "r²SCAN single point with independent-particle optics (14 atoms, 60 k-points, 141 bands, k·p interpolation between the k-points): 68 s on 4 vCPUs (AMD EPYC).", "r²SCAN single point with independent-particle optics (14 atoms, 60 k-points, 1 k-point for the optics, 49 empty bands): 18 s on 4 vCPUs (AMD EPYC).", "Together these used 12 vCPU-minutes."]}}